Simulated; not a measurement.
{"formula": "Li4Ca(BO3)2", "space_group": "Pnnm", "property": "point defect", "of": {"defect": "Si on B's site"}, "method": {"name": "HSE06 supercell at one k-point, with the atoms held where r²SCAN left them after a search in PBEsol, and corrected for its size", "program": "VASP 6.6.1, with our DFT code for the band gap and the permittivities, and pydefect 0.10.1 for the correction"}, "notes": ["Charges from +1 to −1 were calculated, in a supercell of 104 atoms whose images lie 10.6 Å apart. There, at one mean-value k-point, away from Γ, VASP relaxed nine defect structures with PBEsol, and then, with r²SCAN, the best at each charge that the defect held. A relaxation stops, often at its first step in the second functional, once it is predicted to gain under 4 meV more in the first or 8 meV in the second, and that gain is counted. One that runs out of steps may have up to 50 meV left. The size correction (after Kumagai and Oba) uses a static permittivity of 5.6 to 11.6 by axis.", "Only the nearest neighbours are listed, so longer bonds may be left out.", "The remaining notes are on the crystal's structure and ground state.", "The gap in r²SCAN is typically 20 to 30% too narrow, by our tests."], "caution": "Some of these results are doubtful; see the notes after them.", "structure": {"cell": {"a": 8.055, "b": 9.211, "c": 3.464}, "sites": [["Li", "4g", 0.169, 0.4523, 0], ["Li", "4g", 0.4854, 0.8019, 0], ["Ca", "2a", 0, 0, 0], ["B", "4g", 0.2274, 0.7098, 0], ["O", "4g", 0.0711, 0.6499, 0], ["O", "4g", 0.2526, 0.8584, 0], ["O", "4g", 0.3647, 0.6188, 0]], "relaxed_in": "r²SCAN", "starting_structure": "a calculated one from the Materials Project"}, "values": {"host_band_gap_eV": 6.68, "stable_charges": [1, 0, -1], "transition_levels": [{"charges": "+1/0", "above_valence_band_eV": 3.57, "below_conduction_band_eV": 3.11}, {"charges": "0/-1", "above_valence_band_eV": 4.25, "below_conduction_band_eV": 2.43}]}, "ground_state": {"method": "r²SCAN", "program": "our DFT code", "energy_above_hull_meV_per_atom": 0, "magnetic_order": "none"}, "notes_on_the_results": {"notes": ["VASP then ran HSE06 on three of the defect's structures and on the perfect cell, with the atoms held. Those are the states that were stable in r²SCAN or might become so, and the hybrid hasn't tested any other charge. The valence-band top is the perfect cell's highest level, moved by r²SCAN's step from its k-point to the true top, and the gap of 6.7 eV is HSE06's by our DFT code.", "As the Fermi level rises through the gap, the defect's charge goes from +1 to 0, then −1. (+1/0) lies 3.57 eV above the valence-band top and 3.11 eV below the conduction-band bottom. (0/−1) lies 4.25 eV above the valence-band top and 2.43 eV below the conduction-band bottom.", "Counting from the valence-band top, the study from r²SCAN's energies, in the same gap, has (+1/0) at 3.50 eV; (0/−1) at 4.30 eV.", "At a charge of +1, it has 3 O at 1.56 Å, where B had 3 O at 1.38 Å. At a charge of 0, with one unpaired electron and 39% of the atoms' spin on one Si, it has 3 O at 1.61 Å, where B had 3 O at 1.38 Å, and lies 0.4 Å off the site. At a charge of −1, it has 3 O at 1.66 Å, where B had 3 O at 1.38 Å, and lies 0.7 Å off the site.", "HSE06 often makes so wide a gap too narrow, by a few tenths of an eV or, in the widest, by over 2 eV, so levels may lie further from one edge or both than is given, and one just inside the true gap may be missed."], "on_the_method": {"known_error": "Twenty donors' levels were 0.13 eV from measured ones on average, but the eight deeper than 0.1 eV were 0.3 off and the worst 1.2."}}, "run_times": {"this_property": ["Our DFT code, r²SCAN single point (26 atoms, 40 k-points): 9 s on 4 vCPUs (Intel Xeon).", "Our DFT code, HSE06 single point with band energies (26 atoms, 24 k-points, bands at 1 k-point): 60 s on 16 vCPUs (Intel Xeon).", "Our DFT code, r²SCAN single point with band energies (26 atoms, 108 k-points, bands at 4 k-points): 11 s on 4 vCPUs (Intel Xeon).", "Our DFT code, r²SCAN DFPT Γ-point phonons, permittivity and Born charges with their ground state (26 atoms, 40 k-points, further k-points of its own for the field's response): 39 s on 16 vCPUs (AMD EPYC).", "pydefect, finite-size charge corrections, 10 runs: 2 to 3 s each on 4 vCPUs, summing to 23 s.", "Its runs, timed or not, include those on the perfect crystal, and the semilocal search for the defect's structures."]}}